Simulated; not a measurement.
{"formula": "Sr2Pd2Bi", "space_group": "C2/c", "property": "relaxed structure and formation energy", "method": {"name": "r²SCAN+rVV10", "program": "our DFT code"}, "notes": ["A learned potential took the relaxation's first steps, and DFT finished it. No distortion of lower symmetry was looked for, except any that an order of spins or orbitals brings, so the crystal may be unstable against one.", "The hull is built from a list of measured and predicted phases of these elements, in the same method. Most of those were relaxed by a learned potential and then loosely by DFT, which in a few left the potential's cell as it was.", "In our tests the cohesive energies of 22 transition metals missed by 0.4 eV per atom on average, and a compound carries its elements' errors in proportion.", "Without spin–orbit coupling, which lowers free atoms of Tl, Pb, Bi and Po, the cohesive energy is too high.", "The states at the Fermi level are averaged over about 0.1 eV.", "The formation energy is relative to fcc Sr (ferromagnetic in r²SCAN+rVV10, unlike the real metal; the moments lower that metal by about 8 meV per Sr atom), fcc Pd (ferromagnetic in r²SCAN+rVV10, unlike the real metal; the moments lower that metal by about 10 meV per Pd atom) and rhombohedral Bi."], "structure": {"cell": {"a": 10.347, "b": 5.918, "c": 8.621, "beta": 103.81}, "sites": [["Sr", "8f", 0.1487, 0.1533, 0.15], ["Pd", "8f", 0.1354, 0.3699, 0.4913], ["Bi", "4e", 0, 0.6681, 0.25]], "relaxed_in": "r²SCAN+rVV10", "before_relaxation": {"source": "a calculated one from the Alexandria database", "space_group": "C2/c", "cell": {"a": 10.531, "b": 6, "c": 8.734, "beta": 103.85}, "sites": [["Sr", "8f", 0.1491, 0.1516, 0.1501], ["Pd", "8f", 0.1357, 0.3684, 0.4913], ["Bi", "4e", 0, 0.6637, 0.25]]}}, "values": {"formation_energy_eV_per_atom": -0.761, "energy_above_hull_meV_per_atom": 71, "cohesive_energy_eV_per_atom": 3.83, "band_gap_eV": 0.0, "states_at_fermi_level_per_eV_per_atom": 0.43, "unenhanced_sommerfeld_coefficient_mJ_per_K2_per_mol_of_atoms": 1.01, "density_g_per_cm3": 7.74, "volume_Å3_per_atom": 25.63, "magnetic_order": "none", "formation_energy_with_spin_orbit_eV_per_atom": -0.744, "band_gap_with_spin_orbit_eV": 0.0, "states_at_fermi_level_with_spin_orbit_per_eV_per_atom": 0.39, "dimensions_of_bonding": 3, "is_polar": false, "nearest_neighbours_Å": {"Pd–Pd": 2.74, "Pd–Bi": 2.83, "Sr–Pd": 3.12}, "neighbours": {"Sr": "6 Pd at 3.12 to 3.37 Å, 4 Bi at 3.46 to 3.61 Å and 5 Sr (2 at 3.79, 2 at 3.87 and 1 at 3.96 Å)", "Pd": "2 Pd at 2.74 and 3.23 Å, 2 Bi at 2.83 and 2.91 Å and 6 Sr at 3.12 to 3.37 Å", "Bi": "4 Pd (2 at 2.83 and 2 at 2.91 Å) and 8 Sr at 3.46 to 3.61 Å"}, "lowest_mixture_of_other_formulas": [{"formula": "SrPd2", "space_group": "Fd-3m", "share_of_atoms": 0.4, "formation_energy_eV_per_atom": -0.652, "structure_is_from": "the Materials Project"}, {"formula": "Sr3PdBi2", "space_group": "Pnma", "share_of_atoms": 0.4, "formation_energy_eV_per_atom": -1.01, "structure_is_from": "Alexandria"}, {"formula": "SrPdBi", "space_group": "Pnma", "share_of_atoms": 0.2, "formation_energy_eV_per_atom": -0.833, "structure_is_by_analogy": true}], "energy_above_that_mixture_meV_per_atom": 71}, "notes_on_the_results": {"notes": ["The values with spin–orbit coupling rest on a further run, with no atom moved. All the others leave it out. In our tests on six compounds, our DFT code and VASP differed by 0.01 eV per atom on average in the coupling's effect on the formation energy. The coupling's change in the states at the Fermi level is only rough, above all near a band's edge, since its tetrahedra aren't corrected for the bands' curvature.", "Another structure of this formula, one from Alexandria in space group Immm, lies 12 meV per atom below the crystal. That structure has a formation energy of −0.773 eV per atom and 25.7 Å³ per atom, and is listed with 5 atoms in its primitive cell. On its own mesh of k-points, that structure's gap is zero in r²SCAN+rVV10.", "No lower state came from starting with parallel spins."], "on_the_method": {"known_error": "On compounds with a large volume per atom in our tests, it missed measured formation enthalpies by 0.06 eV per atom and volumes by 1.7% on average. Its competing phases and elements may have used any of our builds. Put on one zero, their energies agreed within 0.13 meV per atom in nine of ten, but about one magnetic run in fifty ended in another state."}}, "run_times": {"relaxation_and_ground_state": ["The learned potential PET-MAD, first guess at the structure, which DFT may not use (10 atoms): 19 s on 4 vCPUs (AMD EPYC).", "Our DFT code, r²SCAN+rVV10 single point, 2 runs (10 atoms): 17 s (120 k-points, light settings) and 29 s (48 k-points, spin-polarised) on 4 vCPUs (Intel Xeon).", "Our DFT code, r²SCAN+rVV10 single point, 3 runs (10 atoms): from 10 s to 16 s (both of those: 120 k-points, spin-polarised, light settings) on 16 vCPUs, summing to 39 s.", "Our DFT code, r²SCAN+rVV10 relaxation (10 atoms, 192 k-points, 5 steps): 12 s on 16 vCPUs (AMD EPYC).", "Our DFT code, r²SCAN+rVV10 single point with band energies (10 atoms, 192 k-points, bands at 252 k-points): 43 s on 16 vCPUs (Intel Xeon).", "Our DFT code, r²SCAN+rVV10 single point with density of states (10 atoms, 75 k-points, 600-point k-mesh for the density of states): 25 s on 16 vCPUs (Intel Xeon).", "Our DFT code, r²SCAN+rVV10+SOC single point with density of states (10 atoms, 75 k-points, 600-point k-mesh for the density of states): 26 s on 16 vCPUs (AMD EPYC).", "Together these used 43 vCPU-minutes."]}}